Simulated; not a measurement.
{"molecule": "As(NH2)(OtBu)2", "what": "The cross section and rate for the ionisation of aminobis(tert-butoxy)arsine by electrons, with its polarisability, in the gas", "formula": "C8H20AsNO2", "ligands": {"NH2": "amido", "OtBu": "tert-butoxo"}, "about": "Each species is calculated as one molecule in vacuum, in its lowest form found. Molecules are chosen to fill series, and some have never been made.", "series": ["The ions of As(NH2)X2, in the gas"], "method": {"structure": "The lowest form found of the neutral, a singlet, from starts that the learned potential OrbMol-v2 proposed. It was relaxed in ωB97X-D3(BJ), in PySCF.", "cross_section": "The binary-encounter-Bethe (BEB) model of Kim and Rudd (Phys. Rev. A 50, 3954), a formula with no fitted constant, on the binding and kinetic energies of Hartree–Fock orbitals from PySCF 2.15.1. Those are in def2-TZVP. The level with the largest share (92%) of the orbital that ωB97X-D3(BJ)'s ion lacks is moved to ωB97M-V's vertical ionisation energy, as is any that lies above that, and the others keep Hartree–Fock's energies, which are often too deep. The rates depend strongly on those levels, so they're rougher than the peak. It's the total over all the ions that a collision gives, but leaves out excitation followed by autoionisation. Orbitals of like energies are listed together. Atoms beyond Ne have that basis uncontracted, and SBKJC core potentials, after Huo and Kim (Chem. Phys. Lett. 319, 576). Ionisation from those cores is left out.", "on_G₀W₀'s_levels": "The same sum, on ωB97X-D3(BJ)'s orbitals in that basis, with their binding energies from PySCF's G₀W₀ (density-fitted, by analytic continuation), and with no level moved. Each estimates a band of the photoelectron spectrum, without spin–orbit coupling, though beyond about 20 eV a real band often breaks up into satellites. Levels that DFT puts deeper than 40 eV only keep DFT's energies, and are marked so. A level's make-up is Löwdin's, in the free atoms' orbitals.", "dipole_and_polarisability": "ωB97M-V without its VV10 term, in PySCF, with all electrons in x2c-TZVPPall and diffuse functions. The polarisability is the electronic part alone, from the dipole in small static fields."}, "checks_against_measurements": ["On 13 measured peak cross sections of main-group molecules (etchants, CO2 and halides of Si, Ga, Ge and Sn), BEB on Hartree–Fock's levels is off by a mean of 1.54 Å² (20.6%), and it misses the limits that were set beforehand (20% in values, 50% in their differences, and 85% of those with the right sign). Its mean signed error is -9.8%, and its largest is 3.71 Å². Its differences between related molecules are 38% off, and 10 of the 11 that are clearly not zero have the right sign. On those 13, BEB on G₀W₀'s levels is off by 22.7%, and misses the limits too. On 7 more (alcohols, oxides of nitrogen and C2H2), which are too few to judge, the two are off by 12.5% and 20.6%, or 16.1% and 19.5% with a rough value for SiMe4.", "The rates, and the cross sections away from the peak, aren't checked.", "On 240 measured photoelectron bands up to 20 eV, of 50 small closed-shell molecules with no metal (matched in order), G₀W₀ is off by a mean of 0.24 eV (1.6%) and at most 1.0 eV, which passes the limit of 3% that was set beforehand. On 58 measured first bands of closed shells, many with heavy atoms, G₀W₀ is off by a mean of 0.15 eV (1.3%) and at most 0.5 eV, which passes the limit of 3% that was set beforehand. Radicals' aren't checked.", "On 16 measured polarisabilities (of hydrides, halides, three metallocenes and OsO4), ωB97M-V is off by a mean of 0.31 Å³ (3.6%), which passes the limit of 6% that was set beforehand, as do its trends. It had no case like this one, so this counts as unchecked."], "vertical_ionisation_energy_eV": {"ωB97M-V": 8.77, "PBE0-D3(BJ)": 8.47, "r²SCAN-D4": 8.25, "B2GP-PLYP-D3(BJ)": 8.69}, "Hartree–Fock_orbitals_[binding_eV,kinetic_eV,electrons]": [[9.8, 37.7, 2, "moved to the ionisation energy"], [11.4, 45.5, 2], [11.5, 50.8, 2], [11.8, 49.8, 2], [12.1, 45.3, 2], [12.8, 34.6, 2], [13.6, 38.3, 6], [13.9, 29.3, 4], [14.0, 36.5, 4], [14.3, 33.1, 2], [15.1, 30.5, 6], [15.4, 29.5, 2], [16.6, 30.6, 6], [17.1, 33.3, 4], [17.4, 34.3, 2], [17.8, 33.4, 2], [19.4, 37.0, 2], [20.5, 42.2, 2], [22.3, 35.2, 2], [25.4, 34.8, 8], [28.8, 40.7, 4], [31.0, 46.5, 2], [35.9, 68.0, 2], [36.7, 63.2, 2], [305.6, 435.9, 16], [422.9, 601.9, 2], [558.8, 794.4, 4]], "BEB_cross_section_Å²": {"10 eV": 0.202, "12 eV": 0.635, "15 eV": 2.6, "20 eV": 8.63, "30 eV": 18.3, "50 eV": 26.8, "70 eV": 29.0, "100 eV": 28.7, "200 eV": 23.1, "500 eV": 13.7, "1000 eV": 8.35}, "its_peak": {"eV": 79, "Å²": 29.2}, "BEB_rate_coefficient_for_Maxwellian_electrons_m³_per_s": {"kT = 2 eV": {"value": 4.8e-16, "with_the_methods'_highest_and_lowest_ionisation_energies": [4.8e-16, 5.8e-16]}, "kT = 3 eV": {"value": 4.2e-15, "with_the_methods'_highest_and_lowest_ionisation_energies": [4.2e-15, 4.6e-15]}, "kT = 5 eV": {"value": 3.1e-14, "with_the_methods'_highest_and_lowest_ionisation_energies": [3.1e-14, 3.2e-14]}, "kT = 10 eV": {"value": 1.8e-13, "with_the_methods'_highest_and_lowest_ionisation_energies": [1.8e-13, 1.8e-13]}}, "on_G₀W₀'s_levels": {"G₀W₀_levels_[binding_eV,kinetic_eV,electrons,make-up]": [[9.0, 45.1, 2, "42% O 2p, 23% As 4p"], [9.9, 53.2, 2, "37% O 2p, 36% N 2p"], [10.2, 49.3, 2, "46% N 2p, 29% O 2p"], [10.3, 54.4, 2, "57% O 2p, 27% C 2p"], [10.9, 50.2, 2, "40% O 2p, 39% C 2p"], [11.9, 35.0, 2, "55% C 2p"], [12.4, 37.3, 6, "52% C 2p, 28% H 1s"], [12.7, 39.6, 2, "37% C 2p, 28% O 2p"], [13.1, 29.3, 4, "56% C 2p, 41% H 1s"], [13.3, 35.5, 4, "46% C 2p, 30% H 1s"], [14.0, 30.1, 6, "54% C 2p, 31% H 1s"], [14.3, 29.6, 2, "48% C 2p, 26% H 1s"], [15.3, 30.0, 6, "59% C 2p, 22% H 1s"], [15.7, 32.7, 4, "44% C 2p, 22% H 1s"], [15.9, 34.3, 2, "51% C 2p, 20% O 2p"], [16.5, 33.4, 2, "45% N 2p, 26% H 1s"], [17.4, 37.9, 2, "29% C 2p"], [18.3, 43.8, 2, "24% C 2p, 23% C 2s"], [20.0, 35.7, 2, "27% O 2p, 25% As 4s"], [22.4, 35.5, 8, "46% C 2s, 32% H 1s"], [24.8, 42.5, 4, "50% C 2s"], [26.7, 46.4, 2, "53% N 2s, 23% H 1s"], [30.0, 67.3, 2, "61% O 2s"], [30.7, 61.5, 2, "58% O 2s"], [279.6, 435.5, 16, "99% C 1s", "DFT's"], [391.6, 601.4, 2, "100% N 1s", "DFT's"], [522.4, 793.8, 4, "100% O 1s", "DFT's"]], "BEB_cross_section_Å²": {"10 eV": 0.141, "12 eV": 1.05, "15 eV": 4.17, "20 eV": 11.6, "30 eV": 22.5, "50 eV": 31.6, "70 eV": 33.6, "100 eV": 32.8, "200 eV": 26.1, "500 eV": 15.3, "1000 eV": 9.3}, "its_peak": {"eV": 75, "Å²": 33.6}, "BEB_rate_coefficient_for_Maxwellian_electrons_m³_per_s": {"kT = 2 eV": 7e-16, "kT = 3 eV": 6e-15, "kT = 5 eV": 4.1e-14, "kT = 10 eV": 2.2e-13}, "agreement": "Its first level, at 9.00 eV, is 3% above ωB97M-V's vertical ionisation energy. Its peak is 15% above that on Hartree–Fock's levels, and its rate at kT = 3 eV is 42% above theirs."}, "in_ωB97M-V": {"dipole_moment_D": 1.14, "mean_polarisability_Å³": 22.0}, "atoms_in_ωB97X-D3(BJ)_Å": "As 0.000 0.000 0.000; N 1.421 0.020 -1.141; H 2.012 0.830 -0.985; H 1.138 -0.009 -2.114; C -0.605 2.985 1.938; C -1.329 2.403 0.721; C -1.909 3.520 -0.148; C -2.442 1.448 1.164; O -0.357 1.740 -0.112; H 0.200 3.660 1.607; H -0.151 2.180 2.533; H -1.303 3.555 2.572; H -2.627 4.129 0.424; H -2.424 3.095 -1.023; H -1.100 4.175 -0.507; H -2.926 0.978 0.293; H -3.208 2.000 1.729; H -2.054 0.654 1.820; C -0.176 -1.402 2.996; C 1.156 -1.014 2.346; C 2.152 -0.549 3.409; C 1.737 -2.185 1.548; O 0.967 0.134 1.495; H -0.039 -2.242 3.695; H -0.588 -0.548 3.556; H -0.911 -1.711 2.236; H 3.100 -0.252 2.936; H 2.354 -1.354 4.133; H 1.749 0.320 3.951; H 2.648 -1.871 1.018; H 1.018 -2.552 0.797; H 1.982 -3.025 2.217", "run_times": ["ωB97X-D3(BJ) relaxations of a neutral species, with its vibrations, and its single points in four functionals and with spin–orbit coupling, and its ions at that structure, its Hartree–Fock orbitals and its dipole in small fields, in PySCF (32 atoms): 2,755 s on 16 vCPUs (Intel Xeon).", "ωB97X-D3(BJ) single points of a neutral and its cation, with the neutral's Hartree–Fock orbitals and G0W0 levels, in PySCF (32 atoms): 515 s on 16 vCPUs (AMD EPYC)."]}